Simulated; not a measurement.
{"film": "amorphous InGaZnO₄ of low density (4.75 g/cm³)", "defect": "one H in an oxygen vacancy", "method": "Plane-wave PAW DFT in VASP 6.6.1, with the potentials In_d, Ga_d_GW, Zn, O and H, at 450 eV, in a periodic amorphous cell of about 72 metal atoms, made self-consistent at the one k-point (¼, ¼, ¼). Each run begins with a rough one in PBEsol, which in a charged cell gives a BRMIX warning, as it starts from neutral atoms. Every run is a single point at a structure that r²SCAN relaxed in our DFT code, in a cell that a learned potential had quenched. A defect's structure is a minimum from a search about one site. It needn't be the lowest there, nor its charge the stable one. The cell has one defect for about 100 O, and a uniform background cancels any charge. Its O are matched to the perfect film's by the least movement, which also names any vacant site, and a distance from the defect is from the nearest of that site and its H. r²SCAN and LAK are meta-GGAs, and HSE06 is a screened hybrid. A shift is a core electron's binding energy, as XPS sees it, less its element's mean in the perfect cell. An initial-state shift has no hole, and is that of the depth of r²SCAN's 1s level, for the metals too. A shift with the hole comes from the cost in total energy of taking an electron from one atom's O 1s, In 3d, Ga 2p or Zn 2p shell and out of the cell, while the valence electrons relax, without spin, and the atoms and the other core electrons are held. That cost less the 1s level's depth is set against its mean over eight O, or two atoms of that metal, drawn at random from the perfect cell, and the difference is added to the initial-state shift. A defect's cell is aligned with the perfect one on the levels of the half of the atoms that lie furthest from the defect. The atoms described are any hydroxyl's O, the nearest metal to any H on metal and, where electrons are trapped, the nearby metal or pair of metals whose spheres gain most s electrons in r²SCAN. Beside an H, those must also match the metals that hold the electrons in our DFT code. If that leaves no O or no metal, the most changed one is added, which is that within 4 Å whose 1s level the defect moves most, up or down. In, Ga and Zn count as bonded to O within 2.65, 2.35 and 2.5 Å, and to H within 2.45, 2.2 and 2.25, and H to O within 1.3.", "film's_making": "The film is modelled by 8 cubic, periodic and stoichiometric cells of 168 atoms, with no surface and no hydrogen of their own. A learned potential cooled each from a melt, at 10 K/ps from 1,900 to 700 K, in a swollen box that it then released, which left it less dense, with wider voids. r²SCAN relaxed the cells to zero pressure, though a cube keeps a shear stress of about 1 GPa, and aged them: it put a vacancy (neutral, and +2) or a proton at each O, or a hydride beside each metal atom, relaxed, undid that and relaxed again, and kept any form that was over 0.04 eV lower with no O–O or metal–metal bond. A wider search can still find lower ones. A sputtered or ALD film isn't made so, and its structure may differ.", "known_errors": "An initial-state shift can have the wrong sign beside a defect: in our first 450 or so defects, r²SCAN's hole added 0.4 to 1.0 eV at a hydroxyl, and took 0.3 to 1.0 eV from a metal with trapped electrons, 0.2 ± 0.1 from a hydride's metal and 0.1 ± 0.2 from an O beside a vacancy. Beside a charged defect that was alone, with no free carriers, the shifts would be roughly 0.2 eV higher for each positive charge and lower for each negative one, which can be 100% of them, and that isn't added. The few drawn atoms leave the zero of the shifts with a hole unsure by about 0.04 eV, or 8% of a shift of 0.5 eV. In five defects' cells, a cutoff of 600 eV or four k-points moved r²SCAN's shifts by at most 0.01 eV, or 2% of their mean size. Between gases, such shifts were within about 5% of those of PySCF with all electrons, though each metal had only two or three gases. No larger cell was tried, and no second code has repeated a film.", "lab_check": "Against hydroxyls' measured O 1s shifts in eight crystalline hydroxides and oxyhydroxides, r²SCAN's were 14% (0.16 eV) off on average, mostly too small, which passes our bar of 25%. LAK's and HSE06's were 12% off. In amorphous InGaZnO₄, ZnGa₂O₄ and ZnAl₂O₄, seven separations of O 1s from a metal's line, less the same in that metal's own oxide, were 92% (0.23 eV) off in r²SCAN, which misses that bar, though the sources themselves scatter by 0.1 to 0.3 eV. The shifts of metal–metal bonds in GaSe and InSe had the right sign and were 33% too small, but are too few for a test. No shift at a vacancy or a hydride was checked.", "series": "XPS shifts: single H atoms in oxygen vacancies in amorphous InGaZnO₄ of low density (4.75 g/cm³)", "cell": {"name": "cell 3, site 133", "atoms_with_no_defect": "In24 Ga24 Zn24 O96", "side_Å": 13.65, "film's_density_g/cm³": 4.75}, "charge": "−1", "hydrogen_is": "H on metal", "metals_about_the_vacant_site_in_the_perfect_film": "Ga2Zn", "atoms_within_4_Å_of_the_defect_or_described_below,_by_their_numbers_in_this_cell,_xyz_in_Å": "the vacant site: -0.13 -0.21 0.06; H 167: 0.00 0.00 0.00; Ga 40: 0.15 0.96 1.29; Zn 62: 1.00 -1.34 -0.49; O 129: 0.18 -2.74 0.70; O 107: -1.40 1.89 1.36; O 132: 1.64 2.03 0.93; O 158: 2.69 -0.46 -0.68; O 72: -2.03 -0.85 2.08; O 154: 0.13 -2.05 -2.11; O 161: 0.60 0.00 2.83; Ga 33: -1.79 -2.39 1.02; O 153: -2.51 -1.86 -0.66; Ga 37: -1.70 -2.36 -2.24; In 2: 3.44 0.95 0.64; In 12: -3.21 0.89 2.01; In 17: -1.77 -4.14 3.09", "about_this_form": ["Its H is bonded as at charge +1, and metals nearby trap the two further electrons. Except in Ga-rich films with no In, such forms nearly always lie over their site's form at +1 in HSE06, even with the Fermi level at the conduction edge."], "atoms": [{"line": "O 1s of atom 129", "is": "the most changed O within 4 Å", "neighbours_(and_how_many_O_each_metal_has)": "Zn at 2.01 Å (3 O), Ga at 2.03 Å (3 O), In at 2.16 Å (5 O), In at 2.40 Å (6 O)", "from_the_defect_Å": 2.63, "in_the_perfect_film": "Ga at 1.85 Å (4 O), In at 2.07 Å (5 O), In at 2.30 Å (6 O)", "moved_from_there_Å": 0.41, "initial-state_shift_in_r²SCAN_eV": 0.11, "of_which_the_change_from_the_perfect_film_eV": 0.31, "shift_with_the_hole_eV": {"r²SCAN": -0.35, "LAK": -0.38, "HSE06": -0.39}}, {"line": "Ga 2p of atom 40", "is": "the nearest metal to an H on metal", "neighbours": "O at 1.81, 1.87 and 1.87 Å; H at 1.61 Å; nearest metal Zn at 3.03 Å", "from_the_defect_Å": 1.61, "in_the_perfect_film": "O at 1.81, 1.83, 1.85 and 1.88 Å; nearest metal Ga at 3.05 Å", "moved_from_there_Å": 0.1, "initial-state_shift_in_r²SCAN_eV": -0.04, "of_which_the_change_from_the_perfect_film_eV": 0.32, "shift_with_the_hole_eV": {"r²SCAN": -0.23, "LAK": -0.24, "HSE06": -0.24}}, {"line": "Ga 2p of atom 33", "is": "a metal with a share of the trapped electrons", "neighbours": "O at 1.89, 1.90 and 2.03 Å; nearest metal In at 2.71 Å", "from_the_defect_Å": 2.91, "in_the_perfect_film": "O at 1.84, 1.85, 1.85 and 1.86 Å; nearest metal Zn at 3.01 Å", "moved_from_there_Å": 1.04, "s_electrons_gained_in_r²SCAN": 0.12, "initial-state_shift_in_r²SCAN_eV": 0.05, "of_which_the_change_from_the_perfect_film_eV": 0.31, "shift_with_the_hole_eV": {"r²SCAN": -0.65, "LAK": -0.66, "HSE06": -0.7}}, {"line": "In 3d of atom 17", "is": "a metal with a share of the trapped electrons", "neighbours": "O at 2.15, 2.22, 2.23 and 2.23 Å; nearest metal Ga at 2.71 Å", "from_the_defect_Å": 5.23, "in_the_perfect_film": "O at 2.11, 2.12, 2.14, 2.16 and 2.20 Å; nearest metal Zn at 2.97 Å", "moved_from_there_Å": 0.73, "s_electrons_gained_in_r²SCAN": 0.07, "initial-state_shift_in_r²SCAN_eV": -0.03, "of_which_the_change_from_the_perfect_film_eV": -0.2, "shift_with_the_hole_eV": {"r²SCAN": -0.56, "LAK": -0.55, "HSE06": -0.67}}], "other_atoms_within_4_Å": {"columns": "the atom (and its neighbours), its distance from the defect in Å, its initial-state shift in r²SCAN, and the change in that from the perfect film, in eV", "rows": ["Zn 62 (3 O and 1 H, was 3 O) 1.69 0.29 0.10", "O 107 (InGa2) 2.72 -0.55 -0.01", "O 132 (In2Ga) 2.78 0.01 -0.13", "O 158 (InZn2) 2.81 -0.34 -0.07", "O 72 (In2Ga) 2.84 -0.34 -0.20", "O 154 (Ga2Zn) 2.86 -0.12 -0.25", "O 161 (InGa2) 2.88 -0.09 -0.04", "O 153 (Ga2Zn) 2.98 0.16 -0.05", "Ga 37 (4 O) 3.51 -0.07 -0.07", "In 2 (6 O) 3.63 0.07 -0.03", "In 12 (6 O) 3.80 -0.15 -0.02"]}, "initial-state_shifts_in_r²SCAN_of_the_cell's_95_O": {"mean_change_from_the_perfect_film_of_the_8_within_4_Å_eV": -0.05, "greatest_eV": {"here": 0.82, "at_the_same_sites_in_the_perfect_film": 0.85}, "number_over_+0.8_eV": {"here": 1, "at_the_same_sites_in_the_perfect_film": 1}}, "rough_addition_to_the_shifts_beside_the_defect_if_it_were_alone,_with_no_background_or_free_carriers,_as_a_point_charge_in_the_film's_calculated_static_permittivity_eV": -0.32, "mean_seconds_for_one_hole_on_16_vCPUs,_with_the_last_two_starting_from_r²SCAN's_orbitals": {"the start in PBEsol": 244, "r²SCAN": 378, "LAK": 444, "HSE06": 2225}, "run_times": ["r²SCAN ground state, with core levels and field gradients, in VASP, 2 runs (168 atoms): 748 to 928 s each on 16 vCPUs (AMD EPYC, Intel Xeon).", "single points with a core hole in r²SCAN, then LAK, then HSE06, in VASP, 4 runs (168 atoms): 3,053 to 3,684 s each on 16 vCPUs (AMD EPYC, Intel Xeon).", "LAK ground state, with core levels and field gradients, in VASP (168 atoms): 1,382 s on 16 vCPUs (AMD EPYC).", "HSE06 ground state, with core levels and field gradients, in VASP (168 atoms): 3,277 s on 16 vCPUs (Intel Xeon)."]}